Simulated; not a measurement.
{"formula": "CaF2", "space_group": "P4_2/mnm", "property": "lattice thermal conductivity", "of": {"temperature_K": 600}, "method": {"name": "the phonons' Boltzmann equation with three-phonon, four-phonon and isotope scattering, and wave-like tunnelling between branches, on forces from r²SCAN", "program": "The DFT code, phono3py 4.13 and FourPhonon 1.3, with our own scripts for the force constants", "known_error": "In our tests near 300 K, some in PBEsol, crystals that were too anharmonic for this method or had imaginary modes came out at 0.3 to 4 times the measured value."}, "notes": ["Wavevectors q are in the reciprocal axes of the conventional cell.", "The remaining notes are on the crystal's structure and ground state.", "The gap of a halide in r²SCAN is typically 25 to 35% too narrow, by our tests."], "caution": "Some of these results are doubtful; see the notes after them.", "structure": {"cell": {"a": 5.165, "c": 3.561}, "sites": [["Ca", "2a", 0, 0, 0], ["F", "4f", 0.3075, 0.3075, 0]], "relaxed_in": "r²SCAN", "starting_structure": "a calculated one from the Open Quantum Materials Database"}, "values": {"conductivity_W_per_m_K": null}, "ground_state": {"method": "r²SCAN", "program": "dft", "energy_above_hull_meV_per_atom": 83, "magnetic_order": "none"}, "notes_on_the_results": {"notes": ["The conductivity isn't settled, since in displacements as large as thermal motion's at 600 K the cubic forces are 31.2% of the harmonic ones, and we trust force constants of the lattice at rest only up to 30%. Its phonons' widths are on average 7.2% of their frequencies. The fitted force constants give no imaginary phonon.", "The solution itself came to 3.52 W/(m K), as a mean over directions. That and the figures below may be far off, and count as no values. In our tests, crystals that were too anharmonic mostly came out at 0.4 to 0.9 times their measured conductivities, but CuI at 4 times. The force constants were fitted to the forces in 108 randomly displaced supercells, with Born charges found by perturbation theory with r²SCAN.", "By direction, the solution came to 2.99 W/(m K) in the plane of a and b, and 4.58 along c.", "The heat capacity is 2.53 MJ/(m³ K). In displacements as large as classical thermal motion's, the cubic forces are 31% of the harmonic ones. The strongest bonds set that figure, which says little of a loosely held atom. Over all the modes, most of which carry little heat, the phonons' widths are on average 7.2% of their frequencies, and would be 4.3% without four-phonon scattering. Four-phonon collisions make 28% of the scattering of those that carry the heat.", "Half of the heat is carried by phonons below 108 cm⁻¹, and nine tenths below 259, in a spectrum that reaches 503. Half is carried by free paths of over 3.0 nm, in modes that hold 6.4% of the heat capacity. Half is carried by phonons that are faster than 3.3 km/s, and half by those that live longer than 0.85 ps. These medians follow whichever modes still carry the heat, so more scattering can raise them.", "By frequency, in steps of 50 cm⁻¹ from zero, the shares of the heat are 17, 30, 18, 17, 7, 6 and 2%, with 3% above 350. By branch, counted from the lowest at each wavevector, the first 6 carry 20, 16, 6, 13, 7 and 6%, and the other 12 together 31%.", "These are the 8 modes with the largest shares of the heat on this mesh of 2,057 wavevectors, each with its number of equivalent wavevectors, its frequency, speed and lifetime, and their joint share: branch 1 at q = (1/11, 0, 0), ×4, 18 cm⁻¹, 3.0 km/s, 37 ps, 1.8%; branch 4 at q = (1/11, 0, 2/17), ×8, 86 cm⁻¹, 6.8 km/s, 4.0 ps, 1.3%; branch 2 at q = (1/11, 0, 1/17), ×8, 33 cm⁻¹, 4.3 km/s, 7.0 ps, 1.2%; branch 4 at q = (1/11, 1/11, 1/17), ×8, 65 cm⁻¹, 6.0 km/s, 3.9 ps, 1.1%; branch 2 at q = (1/11, 0, 0), ×4, 29 cm⁻¹, 4.8 km/s, 9.0 ps, 1.1%; branch 2 at q = (1/11, 1/11, 1/17), ×8, 38 cm⁻¹, 3.9 km/s, 8.3 ps, 1.0%; branch 1 at q = (2/11, 1/11, 0), ×8, 34 cm⁻¹, 6.0 km/s, 3.9 ps, 1.0%; branch 4 at q = (1/11, 0, 1/17), ×8, 51 cm⁻¹, 6.4 km/s, 2.6 ps, 1.0%. The modes nearest Γ also stand for the longer waves that the mesh misses, so their shares, and those of the lowest frequencies, depend on the mesh. The four-phonon rates are sampled at random, so the lifetime and share of a mode that is scattered mostly that way can be far off.", "It would be 46% higher without four-phonon scattering, the same with one isotope of each element, and 3% lower by relaxation times, which treat every collision as resisting the flow. Tunnelling between modes gives 15% of it, or 0.54 W/(m K), which is left out of the shares of the heat above. Our own correction for the longest sound waves, which phono3py's mesh samples poorly, gives 4% of the conductivity. In grains of 100 nm, whose walls scatter every phonon, it is 3.27 W/(m K), or 93% as much. That includes 0.54 W/(m K) of tunnelling, which was calculated again with the walls' scattering added to the modes' widths. Of the heat in those grains, tunnelling aside, half is carried below 118 cm⁻¹ and nine tenths below 264, and the lowest three branches carry 39%. With tunnelling, the conductivity within such a grain is 2.77 W/(m K) along a, 2.77 along b and 4.26 along c. Tunnelling isn't calculated again for the mean values without four-phonon scattering and with one isotope of each element, but is held at 0.54 W/(m K).", "By the fitted force constants, the lowest optical mode at Γ is 39 cm⁻¹, moving the atoms mostly perpendicular to c, with 100% of its kinetic energy on F; and the lowest mode of the waves that double the cell, at A, is 42 cm⁻¹, with 67% of its kinetic energy on F and 33% on Ca. Under 40 cm⁻¹ the fit can be off by tens of cm⁻¹, and can hide a weak instability. A mode can be low because its atoms are heavy, so these shares needn't show which atom is held most loosely.", "At 600 K its phonons are strongly damped. Heat then also shifts their frequencies, which is left out, and can change the value by a third or more.", "A separate calculation of its harmonic spectrum, by frozen waves, found no imaginary mode at its own wavevectors.", "The remaining notes are on the crystal's structure and ground state.", "The crystal's relaxation began in space group Pnnm with 6 atoms in the primitive cell, and ended within 0.03 Å of the higher symmetry of space group P4_2/mnm.", "The crystal lies 83 meV per atom above another structure of this formula, a measured one (COD 2300449) in space group Fm-3m."]}, "run_times": {"this_property": ["Drawing of randomly displaced supercells: 1 s on 4 vCPUs (AMD EPYC).", "r²SCAN single point, 112 runs: from 5 s (18 atoms, 2×2×2 k-mesh) to 18 s (30 atoms, 16 k-points) on 4 vCPUs (AMD EPYC), summing to 18 min.", "r²SCAN DFPT permittivity and Born charges with their ground state (6 atoms, 120 k-points, further k-points of its own for the field's response): 16 s on 4 vCPUs (AMD EPYC).", "phono3py and FourPhonon, phonon Boltzmann transport with three-phonon scattering and randomly sampled four-phonon processes, after a fit of force constants to given forces (6 atoms, 2,057 three-phonon q-points): 3.4 min on 16 vCPUs (AMD EPYC).", "Together these used 2.1 vCPU-hours."]}}